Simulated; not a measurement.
{"formula": "Cs2KAlAs2", "space_group": "Ibam", "property": "effective masses", "method": {"name": "r²SCAN+rVV10 without spin–orbit coupling or phonons, as the bare bands' conductivity masses, averaged over each edge's carriers at 300 K", "program": "The DFT code and BoltzTraP2 26.3.1", "known_error": "In our tests against HSE06 with spin–orbit coupling, r²SCAN's mean masses were 8% off for the electrons of 12 semiconductors and 13% off for the holes of nine, which were mostly too light."}, "notes": ["A carrier's mass is the harmonic mean over directions.", "The distance to the next band is the least at one k-point, among the states within 0.1 eV of the edge.", "The remaining notes are on the crystal's structure and ground state.", "The gap in r²SCAN+rVV10 is typically 20 to 30% too narrow, by our tests."], "structure": {"cell": {"a": 7.573, "b": 15.84, "c": 6.726}, "sites": [["Cs", "8j", 0.2486, 0.3235, 0], ["K", "4a", 0, 0, 0.25], ["Al", "4b", 0.5, 0, 0.25], ["As", "8j", 0.1787, 0.5852, 0]], "relaxed_in": "r²SCAN+rVV10", "starting_structure": "a calculated one from the Alexandria database"}, "values": {"electron_mass_mₑ": 0.22, "electron_masses_by_direction_mₑ": {"along a": 0.18, "along b": 0.24, "along c": 0.24}, "electron_density_of_states_mass_mₑ": 0.21, "effective_density_of_conduction_states_at_300_K_per_cm3": 2.4e+18, "conduction_bottom_at": "Γ", "distance_to_the_next_conduction_band_eV": 0.28, "hole_mass_mₑ": 1.1, "hole_masses_by_direction_mₑ": {"along c": 0.66, "along a": 0.91, "along b": 6.9}, "hole_density_of_states_mass_mₑ": 1.8, "effective_density_of_valence_states_at_300_K_per_cm3": 6.1e+19, "valence_top_at": "Γ", "distance_to_the_next_valence_band_eV": 0.26}, "ground_state": {"method": "r²SCAN+rVV10", "program": "dft", "energy_above_hull_meV_per_atom": 0, "magnetic_order": "none"}, "run_times": {"this_property": ["r²SCAN+rVV10 single point with band energies, 6 runs (12 atoms, 32 k-points): from 10 s (bands at 30 k-points) to 25 s (bands at 92 k-points) on 16 vCPUs, summing to 1.7 min.", "r²SCAN+rVV10 single point with band energies (12 atoms, 32 k-points, bands at 1 k-point): 6 s on 4 vCPUs (AMD EPYC).", "BoltzTraP2, band interpolation and Boltzmann transport (12 atoms, 6 bands, 519 irreducible k-points): 9 s on 4 vCPUs (AMD EPYC).", "Together these used 28 vCPU-minutes."]}}